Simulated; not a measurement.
{"formula": "La2ScCu3Ge4", "space_group": "P-4m2", "property": "Bader charges", "method": {"name": "r²SCAN, with Bader's analysis of the density", "program": "our DFT code", "known_error": "In our tests on over 100 crystals, our DFT code's and VASP's mean charges of an element differed by 0.01 e in the median, and by about 0.3 e at most, in perchlorates, where our DFT code's match a calculation with all the electrons."}, "notes": ["Sites are numbered by element in the order of the structure's list, and are given only where an element's atoms differ by 0.05 e or more.", "A Bader charge is not an oxidation state: in a salt it's usually smaller, and in an alloy it also counts how the atoms share the space.", "Our own script averages the atoms' charges, and gives any maximum of the density on a bond between two like atoms of a non-metal or metalloid to those atoms.", "Electrons between the atoms, as in an electride, count as an atom's unless the density has a maximum there."], "caution": "The crystal's structure or ground state is in some doubt; see the notes after the results.", "structure": {"cell": {"a": 4.293, "c": 10.581}, "sites": [["La", "2g", 0, 0.5, 0.2684], ["Sc", "1a", 0, 0, 0], ["Cu", "1b", 0.5, 0.5, 0], ["Cu", "2g", 0, 0.5, 0.6179], ["Ge", "1c", 0.5, 0.5, 0.5], ["Ge", "1d", 0, 0, 0.5], ["Ge", "2g", 0, 0.5, 0.8506]], "relaxed_in": "r²SCAN", "starting_structure": "a calculated one from the Alexandria database"}, "values": {"mean_charges_e": {"La": 1.54, "Sc": 1.49, "Cu": -0.32, "Ge": -0.9}, "charges_of_unlike_sites_e": {"Cu1": -0.37, "Cu2": -0.29, "Ge1": -0.44, "Ge2": -0.43, "Ge3": -1.36}, "mean_basin_volumes_Å3": {"La": 22.2, "Sc": 11.8, "Cu": 16.0, "Ge": 22.7}}, "ground_state": {"method": "r²SCAN", "program": "our DFT code", "energy_above_hull_meV_per_atom": 76, "magnetic_order": "none"}, "notes_on_the_results": {"notes": ["The remaining notes are on the crystal's structure and ground state.", "The ground state's bands, in r²SCAN, touch or overlap only slightly, and that functional can close a real gap."]}, "run_times": {"this_property": ["Our DFT code, r²SCAN single point with Bader charges (10 atoms, 432 k-points): 48 s on 4 vCPUs (AMD EPYC)."]}}